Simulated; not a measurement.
{"formula": "Co(H3PO4)2(H2PO4)2", "space_group": "P-1", "property": "band gap and magnetic moments under pressure", "method": {"name": "r²SCAN+U+rVV10 (U = 2.3 eV on Co), from cells of slightly less and more volume with the shape and atoms relaxed, at 0 K", "program": "dft", "known_error": "In our tests of r²SCAN on nine mostly stiff crystals without moments, the gap's dE/d ln V was on average 1.0 eV from the measured one and its dE/dP 7 meV per GPa, though a soft crystal's error per GPa can be many times that, and those tests say nothing of a magnet's slopes."}, "notes": ["Its molecules, chains or layers are only weakly bound to one another, so the modulus, and any slope per GPa, is rough.", "The remaining notes are on the crystal's structure and ground state.", "In our tests on oxides, the gap in r²SCAN with a U missed measured ones by 0.5 eV on average, and was about as often too wide as too narrow.", "r²SCAN+U+rVV10 can choose the wrong magnetic order, or give one to a crystal that really has none."], "caution": "Some of these results are doubtful; see the notes after them.", "structure": {"cell": {"a": 5.249, "b": 7.114, "c": 7.97, "alpha": 100.24, "beta": 97.46, "gamma": 92.47}, "sites": [["Co", "1a", 0, 0, 0], ["H", "2i", 0.0135, 0.6343, 0.7596], ["H", "2i", 0.2288, 0.1338, 0.5762], ["H", "2i", 0.3473, 0.3206, 0.9622], ["H", "2i", 0.3659, 0.9095, 0.2643], ["H", "2i", 0.3999, 0.4199, 0.3597], ["P", "2i", 0.0494, 0.3262, 0.7506], ["P", "2i", 0.433, 0.828, 0.7705], ["O", "2i", 0.0965, 0.495, 0.2762], ["O", "2i", 0.106, 0.2333, 0.5667], ["O", "2i", 0.107, 0.8119, 0.1734], ["O", "2i", 0.1617, 0.8189, 0.8164], ["O", "2i", 0.3073, 0.3972, 0.8683], ["O", "2i", 0.3512, 0.1662, 0.0825], ["O", "2i", 0.4443, 0.6503, 0.6244], ["O", "2i", 0.467, 0.0108, 0.6875]], "relaxed_in": "r²SCAN+U+rVV10 (U = 2.3 eV on Co)", "starting_structure": "a calculated one from the Materials Project"}, "values": {"gap_slope_with_pressure_meV_per_GPa": -19.9, "gap_slope_with_log_volume_eV": 0.66, "least_direct_gap_slope_with_log_volume_eV": 0.7, "log_moment_slope_with_log_volume": -0.01, "hydrostatic_bulk_modulus_GPa": 33.4}, "ground_state": {"method": "r²SCAN+U+rVV10", "program": "dft", "energy_above_hull_meV_per_atom": 0, "band_gap_eV": 3.88, "magnetic_order": "ferromagnetic", "kind_of_order_is_decided_in_this_method": false}, "notes_on_the_results": {"notes": ["With 2% less and more volume (steps of 0.02 in ln V), and the shape and atoms relaxed, in the same magnetic order, the pressure changes by +0.73 and −0.61 GPa, which is a bulk modulus of 33.4 GPa. Each 1% of volume changes a by 0.23%, b by 0.21% and c by 0.59%, and the angles too.", "The r²SCAN+U+rVV10 gap changes by −13 meV when squeezed and by +13 meV when stretched, so dE/d ln V is 0.66 eV and dE/dP is −19.9 meV per GPa.", "The least direct gap changes by −14 meV when squeezed and by +14 meV when stretched, so its dE/d ln V is 0.70 eV and its dE/dP is −21.1 meV per GPa.", "The integral of the spin density's size, which is 0.10 μB per atom, changes by +0.01% when squeezed and by −0.01% when stretched, so d ln m/d ln V is −0.01. The net moment doesn't change.", "A slope of under 1 eV in the volume is within the method's error, so even its sign is unsure.", "The remaining notes are on the crystal's structure and ground state.", "The magnetic order is undecided, since the lowest states are too close to rank with confidence."]}, "run_times": {"this_property": ["r²SCAN+U+rVV10 relaxation in a fixed cell, 11 runs (31 atoms, 144 k-points, spin-polarised): from 46 s (1 step) to 2.9 min (7 steps) on 16 vCPUs (AMD EPYC), summing to 22 min.", "r²SCAN+U+rVV10 single point with band energies, 3 runs (31 atoms, 144 k-points, bands at 85 k-points, spin-polarised): 42 s to 1.8 min each on 16 vCPUs, summing to 3.4 min.", "Together these used 6.7 vCPU-hours."]}}